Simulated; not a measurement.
{"formula": "Zn2VN3", "space_group": "Cmc2_1", "property": "large polarons", "method": {"name": "r²SCAN, by Fröhlich's model and Feynman's solution of it, from the band masses, the Born charges and the vibrations at Γ", "program": "dft", "known_error": "In our tests on six simple semiconductors and halides, the electrons' coupling lay within 20% of the value that follows from measurements in five (listed by Devreese, arXiv:cond-mat/0004497) and was half of it in CuCl (whose measured phonon we took from memory), and holes, edges of d or f bands and compounds of Pb, Bi or Po weren't tested."}, "notes": ["Masses are in electron masses, at the polar phonons' energy from each band edge, and α is the Fröhlich coupling. The model leaves out short-range forces, which can trap a carrier whatever its α.", "Here k is in the reciprocal vectors of the cell that is given.", "The remaining notes are on the crystal's structure and ground state.", "The gap in r²SCAN is typically 20 to 30% too narrow, by our tests."], "caution": "Some of these results are doubtful; see the notes after them.", "structure": {"cell": {"a": 9.475, "b": 5.555, "c": 5.225}, "sites": [["Zn", "8b", 0.1665, 0.1642, 0], ["V", "4a", 0, 0.337, 0.4885], ["N", "4a", 0, 0.3548, 0.8453], ["N", "8b", 0.1524, 0.1803, 0.3869]], "relaxed_in": "r²SCAN", "starting_structure": "a calculated one from the Materials Project"}, "values": {"electron_frohlich_coupling": 0.775, "electron_polaron_binding_meV": 61, "electron_polaron_mass_m_e": 0.96, "hole_frohlich_coupling": 0.957, "hole_polaron_binding_meV": 75, "hole_polaron_mass_m_e": 1.4, "mean_longitudinal_polar_phonon_meV": 78}, "ground_state": {"method": "r²SCAN", "program": "dft", "energy_above_hull_meV_per_atom": 0, "magnetic_order": "none"}, "notes_on_the_results": {"notes": ["ε∞ is 8.07 and ε₀ is 16.2, and 1/ε∞ − 1/ε₀, as a mean over directions, is 0.0622. The longitudinal polar modes that screen most lie between 34 and 107 meV. One mean stands for them only roughly.", "Electrons, at the zone-boundary point k = (1, 0, 0): the conductivity mass is 0.84, and α uses ⟨√m⟩² = 0.84. Summed over the polar modes, α is 0.77, and with a mean phonon of 78 meV the length √(ħ/2mω) is 7.6 Å. The polaron is bound by 60.8 meV, and its mass is 0.96.", "Holes, at a point near k = (0, 0.62, 0): the conductivity mass is 1.2, and α uses ⟨√m⟩² = 1.3. Summed over the polar modes, α is 0.96, and with a mean phonon of 78 meV the length √(ħ/2mω) is 6.2 Å. The polaron is bound by 75.2 meV, and its mass is 1.4. With the band's anisotropy, the coupling is taken to add to the polaron's mass as α = 1.05 would in a round band. By direction and band, the masses run from about 0.66 to 2.2 or more, so one mass stands for them only roughly.", "With so narrow a calculated gap, ε∞ and a light band's mass can be far off, and the polarons' values with them."]}, "run_times": {"this_property": ["r²SCAN DFPT Γ-point phonons, permittivity and Born charges with their ground state (12 atoms, 5×5×5 k-mesh, further k-points of its own for the field's response): 2.1 min on 4 vCPUs (Intel Xeon 6975P-C).", "r²SCAN single point with band energies (12 atoms, 72 k-points, bands at 56 k-points): 15 s on 4 vCPUs (AMD EPYC).", "r²SCAN single point with band energies (12 atoms, 72 k-points, bands at 203 k-points): 12 s on 16 vCPUs (AMD EPYC).", "Together these used 13 vCPU-minutes."]}}